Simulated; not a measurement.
{"formula": "Li7AuN2", "space_group": "Cmmm", "property": "refractive index and optical absorption", "method": {"name": "r²SCAN with spin–orbit coupling, by independent particles, with the shift that would give HSE06's gap without the coupling, and without excitons, local fields or phonons", "program": "dft", "known_error": "In our tests it missed 15 measured gaps of compounds of Tl, Pb or Bi by 0.4 eV on average, mostly too low, and eight refractive indices were 4% too high."}, "notes": ["Each transition is smeared by 0.1 eV, which limits how well an onset is placed.", "The remaining notes are on the crystal's structure and ground state.", "The ground state's two gaps alone don't show whether spin–orbit coupling has inverted the bands."], "caution": "Some of these results are doubtful; see the notes after them.", "structure": {"cell": {"a": 6.382, "b": 10.412, "c": 3.836}, "sites": [["Li", "2a", 0, 0, 0], ["Li", "4j", 0, 0.1914, 0.5], ["Li", "8p", 0.1908, 0.3449, 0], ["Au", "2c", 0.5, 0, 0.5], ["N", "4i", 0, 0.188, 0]], "relaxed_in": "r²SCAN", "starting_structure": "a calculated one from the Alexandria database"}, "values": {"refractive_index_at_long_wavelengths": 3.86, "electronic_permittivity": 14.9, "refractive_index_at_589_nm": 3.86, "refractive_index_at_589_nm_by_polarisation": {"along a": 4.06, "along b": 4.29, "along c": 3.17}, "birefringence_at_long_wavelengths": 1.898, "birefringence_at_589_nm": 1.123, "abbe_number": null, "onset_of_direct_absorption_at_1_per_μm_eV": 0.23, "onset_above_band_gap_eV": 0.0, "onset_of_direct_absorption_at_10_per_μm_eV": 1.27, "direct_absorption_at_589_nm_per_μm": 31, "efficiency_of_an_ideal_solar_cell_0.5_μm_thick_by_direct_absorption_percent": 2.3}, "ground_state": {"method": "r²SCAN", "program": "dft", "energy_above_hull_meV_per_atom": 15, "magnetic_order": "none"}, "notes_on_the_results": {"notes": ["Every transition is moved up by 0.06 eV, which without the coupling would make the least direct gap 0.32 eV, as in HSE06. The coupling narrows r²SCAN's least direct gap by 0.09 eV, to 0.18 eV, which the shift makes 0.23 eV. It narrows r²SCAN's band gap by 0.09 eV, and the same change turns the 0.32 eV in HSE06 into 0.23 eV.", "The absorption at 589 nm is rough: near that height above the edge, a sum on this k-mesh without the coupling is up to 30% off the converged absorption. The absorption that is given below without the coupling is the converged one.", "Some polarisation reaches 1 per μm at 0.23 eV, and at 0.88 eV all of them do, a spread of 0.65 eV. By axis, it is first reached at 0.88 eV along a, 0.60 eV along b and 0.23 eV along c.", "Up to 7 eV, the mean ε₂, smoothed by 0.1 eV, has peaks of 3.9 at 0.3 eV, 15 at 2.6 eV and 3.8 at 5.9 eV.", "Light of 589 nm lies above the direct gap, so the index there is the real part of a complex one, which we haven't tested and which can change fast with the wavelength. The mean index doesn't rise from 656 nm to 486, where it is 3.70 and 3.34, so it has no Abbe number.", "Sunlight (AM1.5G) offers 69.0 mA/cm² above the band gap of 0.23 eV, of which a film 500 nm thick on a mirror, with no reflection at its front, absorbs 68.1. With only the radiative loss of a perfect absorber with that gap, a film's efficiency would be 2.3%.", "Without the coupling, by the same functional and shift, absorption would reach 1 per μm at 0.32 eV, which is at its band gap of 0.32 eV; the spread between polarisations would be 0.66 eV; at 589 nm the absorption would be 25 per μm and the index 4.09; a film's efficiency would be 5.7%.", "The onsets share the error of HSE06's gap. In our tests on 27 semiconductors to which it gave under 1 eV, HSE06 missed the measured gap by 0.2 eV on average.", "The remaining notes are on the crystal's structure and ground state.", "In r²SCAN, a gap as narrow as this crystal's is often half the real one, or less."]}, "run_times": {"this_property": ["r²SCAN single point (10 atoms, 72 k-points): 7 s on 4 vCPUs (Intel Xeon).", "HSE06 single point with band energies, 3 runs (10 atoms, 147 k-points, bands at 5 k-points): 17 to 23 s each on 16 vCPUs (Intel Xeon), summing to 59 s.", "r²SCAN+SOC single point with band energies (10 atoms, 120 k-points, with a search for the band edges over many further k-points): 10 s on 16 vCPUs (Intel Xeon).", "r²SCAN+SOC ground state and band symmetries (10 atoms, 128 k-points): 14 s on 16 vCPUs (Intel Xeon).", "r²SCAN+SOC single point with independent-particle optics (10 atoms, 200 k-points, 12,800-point k-mesh for the optics, 108 bands): 5.8 min on 16 vCPUs (Intel Xeon).", "r²SCAN single point with independent-particle optics (10 atoms, 200 k-points, 12,800-point k-mesh for the optics, 54 bands): 47 s on 16 vCPUs (Intel Xeon).", "r²SCAN single point with independent-particle optics (10 atoms, 240 k-points, 60-point k-mesh for the optics, 54 bands, k·p interpolation between the k-points): 51 s on 4 vCPUs (Intel Xeon).", "Together these used 2.2 vCPU-hours."]}}